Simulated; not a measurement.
{"formula": "ErPdAs", "space_group": "Pnma", "property": "electric field gradients and quadrupole couplings", "method": {"name": "r²SCAN", "program": "our DFT code", "known_error": "In our tests on 74 crystals, 83 quadrupole couplings of various elements lay typically 10% from the measured ones, and within 25% four times in five, though small ones can be far off."}, "notes": ["The gradients are for atoms at rest. Vzz is the tensor's principal value of largest size. A coupling is the size of eQVzz/h, for the isotope's tabulated quadrupole moment Q (Stone, IAEA, INDC(NDS)-0833, 2021).", "In our tests on five metals of lanthanides with 4f in the core, each relaxed in both codes, our DFT code's and VASP's gradients at atoms other than the lanthanide and Pt differed by up to a quarter, and small ones and their asymmetries by more.", "Any hyperfine field from the 4f moments of Er is left out.", "The remaining notes are on the crystal's structure and ground state.", "Er is calculated as trivalent, with its 4f electrons held in the core, so their moment and levels are left out. Its PAW file is pslibrary's, regenerated with an added f projector that was set by agreement with VASP."], "caution": "Some of these results are doubtful; see the notes after them.", "structure": {"cell": {"a": 6.998, "b": 4.072, "c": 7.88}, "sites": [["Er", "4c", 0.0338, 0.25, 0.1926], ["Pd", "4c", 0.1408, 0.25, 0.5632], ["As", "4c", 0.2441, 0.25, 0.8794]], "relaxed_in": "r²SCAN", "starting_structure": "a calculated one from the Materials Project"}, "values": {"sites": {"Er": {"Vzz_1e21_V_per_m2": null}, "Pd": {"Vzz_1e21_V_per_m2": null}, "As": {"Vzz_1e21_V_per_m2": 11.4, "asymmetry": 0.29, "Vzz_axis": "at 19° to its shortest bond (to Pd)", "isotope": "75As", "quadrupole_coupling_size_MHz": 85.5, "highest_NQR_line_MHz": 43.4}}}, "ground_state": {"method": "r²SCAN", "program": "our DFT code", "energy_above_hull_meV_per_atom": 3, "magnetic_order_without_4f_moments": "none"}, "notes_on_the_results": {"notes": ["In 10²¹ V/m², Vzz comes out as +3.95 (asymmetry 0.85) at Er. That isn't given as a value, since the 4f electrons are frozen as a round shell, which leaves out their own gradient.", "In 10²¹ V/m², Vzz comes out as +0.97 (asymmetry 0.96) at Pd. That isn't given as a value, since it's what is left of large parts that cancel, on which our codes have disagreed.", "By Löwdin's projections, As's p orbital along the axis of Vzz holds 1.24 electrons, and the two across it 1.34 each on average. These counts move charge from anions to cations, so they compare only between sites with like neighbours, and to about 0.03 electron. In our tests an imbalance of under 0.2 electron followed the gradient poorly.", "Where the asymmetry is near 1, Vzz's sign and axis say little.", "The remaining notes are on the crystal's structure and ground state.", "Learned potentials relaxed some other structures of this formula and put them higher, and DFT didn't calculate them, so one may still be lower.", "The ground state's bands, in r²SCAN, touch or overlap only slightly, and that functional can close a real gap."]}, "run_times": {"this_property": ["Our DFT code, r²SCAN single point with electric field gradients, 2 runs (12 atoms): 14 s (400 k-points) and 24 s (840 k-points) on 16 vCPUs (AMD EPYC).", "Our DFT code, r²SCAN single point (12 atoms, 400 k-points): 17 s on 16 vCPUs (AMD EPYC).", "Together these used 15 vCPU-minutes."]}}